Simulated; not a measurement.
{"reaction": "SbH2(SH) → SbH + H2S", "what": "Reductive elimination of H–SH from dihydrido(sulfanyl)antimony, in the gas", "ligands": {"SH": "sulfanyl"}, "about": "Each species is calculated as one uncharged molecule in vacuum, in its lowest form found, whatever its form in a real solid, liquid or vapour. Molecules are chosen to fill series, and some have never been made.", "series": ["Reductive elimination of H–SH from MH2(SH), in the gas", "Reductive elimination of H–X from SbH2X, in the gas"], "method": {"program": "The DFT code, in Gaussian basis sets, with all electrons and scalar relativity (X2C).", "structures": "Shapes, conformers and spins were searched with the learned potential OrbMol-v2. The lowest few of each spin were then relaxed in PBE0-D3(BJ), which also gave the harmonic vibrations. That used x2c-TZVPPall on C and H, and the energies' basis on other atoms.", "energies": "Single points on those structures, each with a search for lower electronic states, in x2c-TZVPPall (quadruple zeta from K on) with added diffuse functions, and with no counterpoise correction. Open shells are unrestricted, and so is a singlet where that lowers it. Each species has the spin that is lowest in ωB97M-V, which is the main method. ωB97M(2) is a double hybrid.", "CCSD(T)": "On restricted Hartree–Fock orbitals, in x2c-TZVPPall, plus MP2's change on going to x2c-QZVPPall with added diffuse functions. Hf to Hg instead have cc-pwCVTZ-PP and cc-pwCVQZ-PP, with core potentials. The valence is correlated, with any shells just under it, and the rest is frozen. It isn't extrapolated to a complete basis.", "thermal_terms": "An ideal gas at 1 bar, of rigid rotors with PBE0-D3(BJ)'s unscaled harmonic vibrations. The entropy of modes under about 100 cm⁻¹ is damped by Grimme's formula. Only one conformer counts, so entropies and free energies of floppy molecules are rough. All the methods share these terms, and the spin–orbit shift.", "charges_and_bond_orders": "Intrinsic charges and spin populations come from the DFT code's own form of intrinsic atomic orbitals, and bond orders are Wiberg–Mayer indices in similar orbitals.", "spin_orbit_coupling": "Its shift is that of self-consistent two-component PBE0, in a triple-zeta basis with spin–orbit core potentials on heavy atoms. A light degenerate radical has its first-order lowering instead, and a free F, Cl or Br atom has its hydride's shift plus that lowering (an atom's from the DFT code's built-in PBE atom)."}, "check_against_measurements": "This reaction counts as unchecked, as the check had too few cases like it. On 16 measured enthalpies of reductive elimination (of H2, CH4, SiH4 or a halogen, mostly from groups 13 and 14), ωB97M-V is off by a mean of 11 kJ/mol (3.7%), and passes the marks that were set beforehand.", "check_of_the_search": "Of 139 random reactions that were searched again, with 2.5 times the effort and other random starts, 0 of 263 species and 2 of 32 saddles came out over 4 kJ/mol lower. The largest fall in a barrier was 41 kJ/mol (13%). The reaction enthalpies moved by a mean of 0.1 kJ/mol (0.04%). That leaves out 1 whose repeat hadn't ended.", "products_less_reactants": {"enthalpy_at_298_K_kJ_per_mol": {"ωB97M-V": 126.1, "PBE0-D3(BJ)": 134.4, "r²SCAN-D4": 128.9, "ωB97M(2)": 129.9, "CCSD(T)": 122.8}, "agreement": "The 5 values agree on its sign. They span 12 kJ/mol, or 9% of ωB97M-V's.", "its_parts_kJ_per_mol": {"ωB97M-V electronic energy": 132.7, "spin–orbit shift": -4.2, "PBE0-D3(BJ) zero-point energy": -8.1, "heating to 298 K": 5.7}, "PBE0-D3(BJ)_entropy_at_298_K_J_per_mol_K": 125, "ωB97M-V_Gibbs_energy_at_1_bar_kJ_per_mol": {"298 K": 89, "500 K": 63, "700 K": 38}, "D3(BJ)_dispersion's_part_of_PBE0's_value_kJ_per_mol": 6.3}, "barrier": {"path": "One step, in the reactant's spin, in which a hydrogen moves from the centre to the ligand, which leaves. No other mechanism was searched, and one may be faster. No saddle in the product's spin was searched, nor the crossing to it, so the real rate may be higher or lower by powers of ten.", "search": "It's the lowest found in 16 tries with the learned potential OrbMol-v2, refined in PBE0-D3(BJ). It was followed downhill to both sides in PBE0-D3(BJ) too.", "check_against_measurements": "This reaction counts as unchecked, as the check had too few cases like it. A check on 9 measured activation energies (of β-hydride elimination from alkyls of B, Al and Ga, and of the decay of SiH4, Si2H6 and GeH4) missed its marks, as only 5 gave a saddle in PBE0. With ωB97M-V added for such saddles, 9 of the same cases give one, and ωB97M-V is off by a mean of 10 kJ/mol (6.3%), and most on Si2H6, whose saddle lies under its products. Its changes between like molecules are 83% off, and too few are clear for a verdict.", "notes": ["The saddle is a singlet, and leads to products of that spin or to their complex. Reaching the triplet product needs a change of spin, and a saddle in that spin may lie lower."], "from_the_separate_reactants_to_the_saddle_without_tunnelling": {"enthalpy_at_298_K_kJ_per_mol": {"ωB97M-V": 168.8, "PBE0-D3(BJ)": 163.5, "r²SCAN-D4": 163.0, "ωB97M(2)": 169.9, "CCSD(T)": 168.6}, "agreement": "The 5 values agree on its sign. They span 7 kJ/mol, or 4% of ωB97M-V's.", "its_parts_kJ_per_mol": {"ωB97M-V electronic energy": 177.2, "spin–orbit shift": -3.9, "PBE0-D3(BJ) zero-point energy": -4.2, "heating to 298 K": -0.3}, "PBE0-D3(BJ)_entropy_at_298_K_J_per_mol_K": 4, "ωB97M-V_Gibbs_energy_at_1_bar_kJ_per_mol": {"298 K": 168, "500 K": 167, "700 K": 167}, "D3(BJ)_dispersion's_part_of_PBE0's_value_kJ_per_mol": -0.3}, "saddle_in_PBE0-D3(BJ)": {"imaginary_wavenumber_cm⁻¹": 334, "breaking": [{"bond": "Sb–H", "length_Å": 2.139, "order": 0.29}, {"bond": "Sb–S", "length_Å": 2.671, "order": 0.74}], "forming": [{"bond": "S–H", "length_Å": 1.445, "order": 0.69}], "moving_hydrogen's_intrinsic_charge_e": 0.12, "centre's_intrinsic_charge_e": -0.07, "atoms_Å": "Sb 0.000 0.000 0.000; H -0.935 -1.435 0.019; H -0.925 0.006 -1.929; S 0.210 -0.591 -2.596; H 0.593 0.637 -2.982"}}, "rates": {"method": "Transition-state theory for this one path, with no tunnelling or recrossing. It's capped where the step or its reverse would outrun the collisions of hard spheres 5 Å across. No saddle in the product's spin was searched, nor the crossing to it, so the real rate may be higher or lower by powers of ten. It's the forward rate alone, in the high-pressure limit, so a small molecule at a reactor's pressure can be far slower, and a surface far faster. The rates aren't checked against measurements, and an error of 10 kJ/mol changes one 8-fold at 300 °C. The methods share their entropies, whose error can be tenfold too, and isn't in the spread.", "200 °C": {"log10_of_the_rate_per_s": {"ωB97M-V": -5.4, "PBE0-D3(BJ)": -4.9, "r²SCAN-D4": -4.8, "ωB97M(2)": -5.6, "CCSD(T)": -5.4}, "spread_across_methods_in_powers_of_ten": 0.8, "in_ωB97M-V": {"set_by": "the saddle", "ΔH_kJ_per_mol": 168, "log10_of_the_prefactor_of_exp(−ΔH/RT)_per_s": 13.1}}, "300 °C": {"log10_of_the_rate_per_s": {"ωB97M-V": -2.1, "PBE0-D3(BJ)": -1.6, "r²SCAN-D4": -1.6, "ωB97M(2)": -2.2, "CCSD(T)": -2.1}, "spread_across_methods_in_powers_of_ten": 0.6, "in_ωB97M-V": {"set_by": "the saddle", "ΔH_kJ_per_mol": 167, "log10_of_the_prefactor_of_exp(−ΔH/RT)_per_s": 13.1}}, "400 °C": {"log10_of_the_rate_per_s": {"ωB97M-V": 0.2, "PBE0-D3(BJ)": 0.6, "r²SCAN-D4": 0.7, "ωB97M(2)": 0.1, "CCSD(T)": 0.2}, "spread_across_methods_in_powers_of_ten": 0.5, "in_ωB97M-V": {"set_by": "the saddle", "ΔH_kJ_per_mol": 167, "log10_of_the_prefactor_of_exp(−ΔH/RT)_per_s": 13.1}}}, "species": [{"species": "SbH2(SH)", "name": "dihydrido(sulfanyl)antimony", "formula": "H3SSb", "spin": "singlet", "starts_relaxed": {"by the learned potential": 24, "by DFT, until clearly higher": 4}, "in_PBE0-D3(BJ)": {"bonds_to_the_centre": [{"ligand": "H", "count": 2, "distances_Å": {"Sb–H": 1.711}, "bond_order": 0.96, "relaxed_force_constant_N_per_m": 223, "ligand's_intrinsic_charge_e": -0.09}, {"ligand": "SH", "count": 1, "distances_Å": {"Sb–S": 2.426}, "bond_order": 0.96, "relaxed_force_constant_N_per_m": 186, "ligand's_intrinsic_charge_e": -0.24}], "angles_degrees": {"H–Sb–H": [90], "H–Sb–S": [94]}, "centre's_charge_e": {"intrinsic": 0.43, "Bader": 1.05}, "dipole_moment_D": 1.51, "highest_filled_level_eV": -7.33, "orbital_gap_eV": 5.99, "zero_point_energy_kJ_per_mol": 59.6, "entropy_at_298_K_J_per_mol_K": 293, "strongest_harmonic_infrared_bands_[cm⁻¹,km/mol]": [[349, 23], [579, 19], [798, 12], [849, 35], [1957, 291]], "atoms_Å": "Sb 0.000 0.000 0.000; H -0.103 -1.629 0.510; H -1.671 0.003 -0.368; S 0.687 -0.557 -2.259; H 1.657 0.369 -2.266"}}, {"species": "SbH", "name": "antimony monohydride", "formula": "HSb", "spin": "triplet", "⟨S²⟩_in_ωB97M-V": 2.005, "spins_tried": ["singlet", "triplet"], "starts_relaxed": {"by the learned potential": 18, "by DFT, until clearly higher": 2}, "in_PBE0-D3(BJ)": {"bonds_to_the_centre": [{"ligand": "H", "count": 1, "distances_Å": {"Sb–H": 1.716}, "bond_order": 0.99, "relaxed_force_constant_N_per_m": 221, "ligand's_intrinsic_charge_e": -0.08}], "centre's_charge_e": {"intrinsic": 0.08, "Bader": 0.33}, "centre's_intrinsic_spin_population": 2.05, "dipole_moment_D": 0.19, "highest_filled_level_eV": -6.46, "orbital_gap_eV": 3.59, "zero_point_energy_kJ_per_mol": 11.6, "entropy_at_298_K_J_per_mol_K": 212, "strongest_harmonic_infrared_bands_[cm⁻¹,km/mol]": [[1936, 176]], "atoms_Å": "Sb 0.000 0.000 0.000; H -1.532 -0.690 0.351"}}, {"species": "H2S", "name": "hydrogen sulfide", "formula": "H2S", "smiles": "S", "spin": "singlet"}], "run_times": ["search over shapes, conformers and spins, with the learned potential OrbMol-v2, 3 runs (2 to 5 atoms): 10 to 22 s each on 4 vCPUs (AMD EPYC).", "PBE0-D3(BJ) relaxations and vibrations, in the DFT code, 3 runs (2 to 5 atoms): 8 to 73 s each on 4 vCPUs (AMD EPYC).", "single points in four functionals, with PBE0's charges and bond orders, in the DFT code, 4 runs (2 to 5 atoms): 10 to 85 s each on 4 vCPUs (AMD EPYC).", "PBE0 single points without and with spin–orbit coupling, in the DFT code, 4 runs (2 to 5 atoms): 3 to 11 s each on 4 vCPUs (AMD EPYC).", "CCSD(T) in a triple-zeta basis, and MP2 in a quadruple-zeta one, in the DFT code, 2 runs (5 atoms): 14 to 15 s each on 8 vCPUs (AMD EPYC).", "CCSD(T) in a triple-zeta basis, and MP2 in a quadruple-zeta one, in the DFT code, 2 runs (2 to 3 atoms): 7 to 8 s each on 4 vCPUs (AMD EPYC).", "search for the saddle point, with the learned potential OrbMol-v2 (5 atoms): 53 s on 4 vCPUs (AMD EPYC).", "PBE0-D3(BJ) saddle search and vibrations, in the DFT code (5 atoms): 150 s on 4 vCPUs (AMD EPYC)."]}